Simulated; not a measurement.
{"formula": "Sr2Hf3S8", "space_group": "C2/m", "property": "effective masses", "method": {"name": "r²SCAN+rVV10 without spin–orbit coupling or phonons, as the bare bands' conductivity masses, averaged over each edge's carriers at 300 K", "program": "The DFT code and BoltzTraP2 26.3.1", "known_error": "In our tests against HSE06 with spin–orbit coupling, r²SCAN's mean masses were 8% off for the electrons of 12 semiconductors and 13% off for the holes of nine, which were mostly too light."}, "notes": ["A carrier's mass is the harmonic mean over directions.", "The distance to the next band is the least at one k-point, among the states within 0.1 eV of the edge.", "Coordinates of k are in the reciprocal axes of the conventional cell.", "The remaining notes are on the crystal's structure and ground state.", "The gap in r²SCAN+rVV10 is typically 20 to 30% too narrow, by our tests."], "caution": "Some of these results are doubtful; see the notes after them.", "structure": {"cell": {"a": 14.247, "b": 7.526, "c": 6.453, "beta": 108.59}, "sites": [["Sr", "4i", 0.2624, 0, 0.8335], ["Hf", "2a", 0, 0, 0], ["Hf", "4h", 0, 0.2627, 0.5], ["S", "4i", 0.1033, 0, 0.402], ["S", "4i", 0.3878, 0, 0.5468], ["S", "8j", 0.1049, 0.2332, 0.8981]], "relaxed_in": "r²SCAN+rVV10", "starting_structure": "a calculated one from the Alexandria database"}, "values": {"electron_mass_mₑ": 0.8, "electron_masses_by_direction_mₑ": {"along b": 0.44, "at 3° from c": 1.2, "at 3° from the normal to the bc plane": 1.5}, "electron_density_of_states_mass_mₑ": 1.8, "effective_density_of_conduction_states_at_300_K_per_cm3": 6e+19, "conduction_bottom_at": "near k = (0.01, 0.12, −0.5)", "distance_to_the_next_conduction_band_eV": 0.05, "hole_mass_mₑ": 1.8, "hole_masses_by_direction_mₑ": {"at 8° from c": 1.2, "along b": 1.5, "at 8° from the normal to the bc plane": 4.1}, "hole_density_of_states_mass_mₑ": 5.0, "effective_density_of_valence_states_at_300_K_per_cm3": 2.8e+20, "valence_top_at": "zone-boundary point k = (0.5, 0.5, −0.5)", "distance_to_the_next_valence_band_eV": 0.0}, "ground_state": {"method": "r²SCAN+rVV10", "program": "dft", "energy_above_hull_meV_per_atom": 33, "magnetic_order": "none"}, "notes_on_the_results": {"notes": ["HSE06 puts the valence top near k = (1, 0.18, 0), so the holes' masses may differ from these."]}, "run_times": {"this_property": ["r²SCAN+rVV10 single point with band energies, 5 runs (13 atoms, 30 k-points): from 12 s (bands at 55 k-points) to 30 s (bands at 320 k-points) on 16 vCPUs (AMD EPYC), summing to 1.9 min.", "r²SCAN+rVV10 single point with band energies (13 atoms, 30 k-points, bands at 2 k-points): 11 s on 4 vCPUs (AMD EPYC).", "BoltzTraP2, band interpolation and Boltzmann transport (13 atoms, 5 bands, 550 irreducible k-points): 5 s on 4 vCPUs (AMD EPYC).", "Together these used 31 vCPU-minutes."]}}